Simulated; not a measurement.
{"formula": "YGaO3", "space_group": "Pnma", "property": "vacancy", "of": {"defect": "Y vacancy", "charge": 0}, "method": {"name": "r²SCAN supercell, relaxed in a fixed cell", "program": "dft", "known_error": "In 25 pure metals the vacancy's energy was 0.3 eV from the measured one on average and up to 1.1 eV off, and five vacancies other than O's in compounds with a gap were 0.2 to 1.1 eV too low; no alloy or metallic compound was checked, and of magnetic compounds only two oxides, whose O vacancies were 0.3 and 0.9 eV too high."}, "notes": ["It is in a supercell of 80 atoms that repeats every 10.5 Å.", "In the compound the chemical potential of Y is at most its element's, and wherever it is lower, the vacancy costs less by as much.", "Only the neutral defect was calculated, though in a crystal with a gap a charged one may cost less.", "The remaining notes are on the crystal's structure and ground state.", "The gap in r²SCAN is typically 20 to 30% too narrow, by our tests."], "caution": "Some of these results are doubtful; see the notes after them.", "values": {"formation_energy_with_its_atom_put_in_its_element_eV": 13.66, "the_same_with_no_atom_moved_eV": 15.57, "element_as": "hcp Y (space group P6_3/mmc, ferromagnetic in r²SCAN, unlike the real metal; the moments lower that metal by about 40 meV per Y atom)", "change_of_net_moment_muB": 1.0}, "structure": {"cell": {"a": 5.536, "b": 7.545, "c": 5.256}, "sites": [["Y", "4c", 0.0671, 0.25, 0.4821], ["Ga", "4a", 0, 0, 0], ["O", "4c", 0.4651, 0.25, 0.6057], ["O", "8d", 0.197, 0.5543, 0.6952]], "relaxed_in": "r²SCAN", "starting_structure": "a calculated one from the Materials Cloud three-dimensional crystals database, as copied in the data set Massive Atomic Diversity"}, "ground_state": {"method": "r²SCAN", "program": "dft", "energy_above_hull_meV_per_atom": 31, "magnetic_order": "none"}, "notes_on_the_results": {"notes": ["Relaxing moves the nearest atoms: 8 O by between 0.49 Å inwards and 0.33 Å outwards. The distances that shorten by 0.4 Å or more, to under 3.6 Å, are 1 O–Y from 3.14 to 2.58 Å, 1 O–O from 2.95 to 1.33 Å, 4 Ga–O from 3.89 to 3.30 Å and 2 O–O from 4.09 to 3.51 Å.", "The crystal's gap in r²SCAN is 4.81 eV, and the vacancy leaves 1.0 electrons in it, about 0.3 eV above the valence band, and 1.0 empty states in it, about 1.2 eV above the valence band. Further filled levels lie up to about 0.2 eV above the valence band.", "Many real oxides, nitrides and halides trap a hole on one or two anions beside a cation's vacancy, and a functional without exact exchange tends to spread it. So such a vacancy's empty levels may lie much deeper in the gap, and nothing here shows that it is a shallow acceptor.", "A learned potential (PET-OMat) gave DFT its first guess. It also pushed the atoms around this vacancy to look for other minima, and the lowest that it reached in that way led DFT to the form that counts. Such a search can miss a still lower one. Four further starting structures for DFT had a new bond between two of the vacancy's anions. Those gave no clearly lower form. Also relaxed: the same site from its first guess, 0.40 eV higher (its largest move is O's 0.23 Å); the same site from a starting structure with bonded anions, 0.78 eV higher (its largest move is O's 1.43 Å and its shortest new contact is O–O at 1.36 Å); the same site from a starting structure with bonded anions, 1.21 eV higher (its largest move is O's 1.17 Å, its shortest new contact is O–O at 1.50 Å and its highest filled level lies about 0.4 eV above the valence band); the same site from a starting structure with bonded anions, 1.35 eV higher; the same site from a starting structure with bonded anions, 1.43 eV higher."]}, "run_times": {"this_property": ["The learned potential PET-OMat, relaxations of a supercell with a vacancy (79 atoms, 1 defect position): 64 s on 16 vCPUs (AMD EPYC).", "r²SCAN relaxation in a fixed cell, 13 runs (8 k-points): from 28 s (80 atoms, 5 steps) to 3.4 min (79 atoms, spin-polarised, 10 steps) on 16 vCPUs, summing to 21 min.", "r²SCAN single point, 15 runs (79 atoms, spin-polarised): from 34 s (8 k-points) to 2.1 min (3×3×3 k-mesh) on 16 vCPUs, summing to 13 min.", "r²SCAN single point, 2 runs (20 atoms): 7 s (32 k-points) and 13 s (108 k-points) on 4 vCPUs (AMD EPYC).", "Together these used 9.5 vCPU-hours.", "Its runs, timed or not, include those on the perfect crystal, but not any shared ones behind its element's energy."]}}